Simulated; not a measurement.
{"material": "amorphous As₁₆Sb₁₀Te₄₈.₈Se₂₅.₂", "family": "chalcogenide glasses", "design": {"Ge": 0, "As": 16, "Sb": 10, "Si": 0, "Ga": 0, "chalcogens": {"Te": 66, "Se": 34}}, "nominal_atomic_percent": {"As": 16, "Sb": 10, "Te": 48.84, "Se": 25.16}, "method": "A learned potential (a NEP fitted to r²SCAN-D3) cooled 16 melts of about 400 atoms from 1400 K at 0.5 K/ps in LAMMPS. The melts were cooled under 0.1 GPa, which was then released. The densities and neighbours are the potential's, at 300 K, over the 16 that stayed amorphous. The mean coordination counts an atom's neighbours, which lie within 1.18 times the sum of the covalent radii. The neighbours are counted in the same way. The rest are means over small cells, which the potential quenched faster. r²SCAN-D3 in the DFT code relaxed the atoms without spin, in a cell whose volume the potential had set, and HSE06 was run on the result. A gap lies between a cell's highest filled and lowest empty levels at Γ. The gap without tail states leaves about four orbitals per hundred atoms out of each band. The formation energy is from the elements' crystals, with no correction. The quench is many orders of magnitude faster than any real melt's, and the glass has no hydrogen or pores, so a deposited film may be denser or lighter. This composition may crystallise or unmix when it is really melted. In tests r²SCAN-D3 lowered the potential's resting cells by 20 to 75 meV/atom, so the potential's structures are approximate. No glass with Sb and without Ge was compared with measurements. In such selenides this potential has given Sb four Se at 2.72 Å, where measured Ge–Ga–Sb–Se glasses have three at 2.58 Å, so this network may be its artefact.", "check_against_measurements": {"summary": "This method's density was compared with 44 bulk chalcogenide glasses. It was 5% low on average and 12% low at worst, and a change between any two was off by 4.4% (root mean square). Between like glasses of one series it did no better than keeping the volume of an atom constant. The error follows the composition, for a reason that is unchecked. Ge–As–Se glasses with at most 25% Ge and at least 60% Se were 6 to 10% too light and GeS₂ 12%, while selenides with 33 to 40% Ge were within 2%, glasses with Ga within about 3%, and tellurides 0 to 5% too light. The number density is the same quantity over the known mean mass, so it has the same errors. No deposited film was compared, and nor was any gap, formation energy or coordination number.", "properties": {"density": {"bar": "met", "least_change_taken_as_resolved": "13%"}, "number density": {"bar": "met", "least_change_taken_as_resolved": "13%"}}}, "density_g_per_cm3": {"mean": 5.332, "standard_error": 0.007}, "atoms_per_nm3": {"mean": 30.189, "standard_error": 0.041}, "mean_coordination": {"mean": 2.484, "standard_error": 0.008}, "formation_energy_ev_per_atom": {"mean": 0.03, "standard_error": 0.004}, "r2scan_gap_ev": {"mean": 0.394, "standard_error": 0.072}, "r2scan_gap_without_tail_states_ev": {"mean": 0.986, "standard_error": 0.057}, "hse06_gap_ev": {"mean": 0.588, "standard_error": 0.102}, "hse06_gap_without_tail_states_ev": {"mean": 1.315, "standard_error": 0.067}, "each_glass_density_g_per_cm3": [5.307, 5.32, 5.387, 5.363, 5.326, 5.304, 5.357, 5.282, 5.29, 5.334, 5.346, 5.333, 5.338, 5.372, 5.331, 5.313], "neighbours": {"As": {"As": {"number": 0.227, "distance_angstrom": 2.542}, "Sb": {"number": 0.004, "distance_angstrom": 2.755}, "Se": {"number": 1.526, "distance_angstrom": 2.435}, "Te": {"number": 1.284, "distance_angstrom": 2.695}}, "Sb": {"As": {"number": 0.006, "distance_angstrom": 2.755}, "Se": {"number": 2.161, "distance_angstrom": 2.677}, "Te": {"number": 1.325, "distance_angstrom": 2.97}}, "Se": {"As": {"number": 0.971, "distance_angstrom": 2.435}, "Sb": {"number": 0.859, "distance_angstrom": 2.677}, "Se": {"number": 0.004, "distance_angstrom": 2.414}, "Te": {"number": 0.228, "distance_angstrom": 2.635}}, "Te": {"As": {"number": 0.421, "distance_angstrom": 2.695}, "Sb": {"number": 0.271, "distance_angstrom": 2.97}, "Se": {"number": 0.117, "distance_angstrom": 2.635}, "Te": {"number": 1.503, "distance_angstrom": 2.891}}}, "small_cells": {"asked": 6, "relaxed": 6, "with_hse06": 6, "whose_relaxation_ended_early": 0, "with_crystalline_order": 0}, "run_times": ["a learned potential's quench at 0.5 K/ps in LAMMPS, 4 melts to a run, 4 runs (399 to 401 atoms): 4,709 to 5,211 s each on 4 vCPUs (AMD EPYC).", "a learned potential's quench of 6 small cells in LAMMPS (78 atoms): 169 s on 4 vCPUs (AMD EPYC).", "r²SCAN-D3 relaxation, 6 runs (78 to 82 atoms): 190 to 828 s each on 16 vCPUs (Intel Xeon).", "r²SCAN-D3 single point, 6 runs (78 to 82 atoms): 15 to 31 s each on 16 vCPUs (Intel Xeon).", "HSE06 single point, 6 runs (78 to 82 atoms): 45 to 78 s each on 16 vCPUs (Intel Xeon)."]}